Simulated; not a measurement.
{"formula": "Zr2MoGa", "space_group": "P4/mmm", "property": "electric field gradients and quadrupole couplings", "method": {"name": "r²SCAN", "program": "dft", "known_error": "In our tests on 74 crystals, 83 quadrupole couplings of various elements lay typically 10% from the measured ones, and within 25% four times in five, though small ones can be far off."}, "notes": ["The gradients are for atoms at rest. Vzz is the tensor's principal value of largest size. A coupling is the size of eQVzz/h, for the isotope's tabulated quadrupole moment Q (Stone, IAEA, INDC(NDS)-0833, 2021)."], "caution": "Some of these results are doubtful; see the notes after them.", "values": {"sites": {"Zr": {"Vzz_1e21_V_per_m2": 4.99, "asymmetry": 0.34, "isotope": "91Zr", "quadrupole_coupling_size_MHz": 21.2, "highest_NQR_line_MHz": 6.23}, "Mo": {"Vzz_1e21_V_per_m2": -3.12, "asymmetry": 0.0, "isotope": "95Mo", "quadrupole_coupling_size_MHz": 1.66, "highest_NQR_line_MHz": 0.497}, "Ga": {"Vzz_1e21_V_per_m2": 0.51, "asymmetry": 0.0, "Vzz_axis": "along c", "isotope": "69Ga", "quadrupole_coupling_size_MHz": 2.13, "highest_NQR_line_MHz": 1.06}}}, "structure": {"cell": {"a": 4.584, "c": 3.542}, "sites": [["Zr", "2e", 0, 0.5, 0.5], ["Mo", "1a", 0, 0, 0], ["Ga", "1c", 0.5, 0.5, 0]], "relaxed_in": "r²SCAN", "starting_structure": "a calculated one from the Alexandria database"}, "ground_state": {"method": "r²SCAN", "program": "dft", "energy_above_hull_meV_per_atom": 93, "magnetic_order": "none"}, "notes_on_the_results": {"notes": ["By Löwdin's projections, Ga's p orbital along the axis of Vzz holds 0.83 electrons, and the two across it 0.91 each on average. These counts move charge from anions to cations, so they compare only between sites with like neighbours, and to about 0.03 electron. In our tests an imbalance of under 0.2 electron followed the gradient poorly.", "At Zr and Mo, a coarser mesh of k-points may change the gradient by up to a quarter, or by 0.04 × 10²¹ V/m² where it is small."]}, "run_times": {"this_property": ["r²SCAN single point with electric field gradients (4 atoms, 12,716 k-points): 18 s on 16 vCPUs (Intel Xeon).", "r²SCAN single point with electric field gradients (4 atoms, 5,400 k-points): 31 s on 4 vCPUs (Intel Xeon).", "r²SCAN single point (4 atoms, 2,816 k-points): 25 s on 4 vCPUs (Intel Xeon).", "Together these used 8.5 vCPU-minutes."]}}